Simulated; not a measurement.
{"formula": "Hf2TiAl3", "space_group": "P6_3/mmc", "property": "optical response and colour of a metal", "method": {"name": "r²SCAN", "program": "dft", "known_error": "In our tests on 21 metals, its reflectance near 633 nm missed the measured one by 4 percentage points in the median, but by 19 to 28 in copper, TiN and AuAl₂, and in an earlier test by 38 in VN."}, "notes": ["The spectrum is that of independent particles, without local fields or spin–orbit coupling. The free electrons' damping isn't calculated, but taken as 0.1 eV. The transitions between bands are smeared by 0.1 eV, and their lifetimes, which would smooth peaks and dips, are left out.", "A reflectance is a flat surface's at normal incidence, and the colour is that of its mirror reflection in daylight. They and ε are means over polarisations. The film is free-standing and has that mean ε, and the sunlight is AM1.5G. The sphere is far smaller than the wavelength, and a value for a range is a mean over photon energy. The dip is the lowest clear local minimum from 390 to 750 nm, and its place is only rough.", "These are the figures of the magnetic order that is given, and can change much with that order. The plasma energy and colour can be far off if the moments are false.", "The lowest plasmon is taken as the first energy at which ε₁ rises through zero with an ε₂ under 2, or under 5 if that zero is sharp. The strongest peak of energy loss can lie far higher. Over 8 eV ε₁ often grazes zero, so the plasmon can be many eV wide, and another zero could have counted. Its energy hasn't been tested against measurement.", "The remaining notes are on the crystal's structure and ground state.", "r²SCAN can give a metal moments that are too large, or that the real one lacks, and can choose the wrong order."], "values": {"unscreened_plasma_energy_of_free_electrons_eV": 2.32, "least_unscreened_plasma_energy_over_polarisations_eV": 1.94, "polarisation_of_plasmon_and_onset": "across c", "lowest_plasmon_eV": 16.62, "interband_onset_eV": null, "reflectance_percent": {"450 nm": 54, "550 nm": 50, "633 nm": 55, "650 nm": 56}, "permittivity_at_633_nm": {"ε1": -0.03, "ε2": 20}, "dip_in_reflectance": {"wavelength_nm": 540, "reflectance_percent": 50}, "interband_ε2": {"0.5 eV": 61, "0.75 eV": 40, "1 eV": 44, "1.25 eV": 34, "1.5 eV": 28, "2 eV": 20, "3 eV": 15, "5 eV": 7.4}, "plasmonic_quality_−ε1/ε2_at_633_nm": 0.0, "colour_CIELAB": {"L*": 77, "a*": 4, "b*": -2, "C*": 4}, "sunlight_absorbed_by_an_opaque_piece_percent": 43, "daylight_through_a_10_nm_film_percent": 24, "width_of_hyperbolic_range_eV": 0.0, "absorption_of_a_small_sphere_in_water_um2_per_um3": {"400 to 700 nm": 14, "700 to 1350 nm": 4.5}, "mean_interband_ε2_from_800_to_2500_nm": 40}, "structure": {"cell": {"a": 5.353, "c": 8.678}, "sites": [["Hf", "4f", "1/3", "2/3", 0.0523], ["Ti", "2a", 0, 0, 0], ["Al", "6h", 0.8289, 0.6578, 0.25]], "relaxed_in": "r²SCAN", "starting_structure": "a calculated one from the Alexandria database"}, "ground_state": {"method": "r²SCAN", "program": "dft", "energy_above_hull_meV_per_atom": 53, "magnetic_order": "ferromagnetic"}, "notes_on_the_results": {"notes": ["The free electrons' plasma energy is 2.32 eV (2.5 across c and 1.9 along c). The plasmon is given for light polarised across c, where the crystal conducts best. That polarisation's ε₁ first rises through zero at 0.61 eV, but with an ε₂ of 45 that is too damped to count as a plasmon. The lowest zero that is sharp, or has little loss, is the plasmon at 16.62 eV.", "Up to 8 eV, the mean ε₂ of the transitions between bands has a local peak of 12 at 6.3 eV. For light polarised across c, the ε₂ of the transitions between bands is already over 1 at 0.3 eV, the lowest energy that is looked at, so no onset is given. A clear window, in which it stays under 1 just above the plasmon, is looked for only where the plasmon lies under 5 eV.", "At 633 nm, by axis, ε is −3.5 + 20i across c and 6.8 + 21i along c. Depending on the polarisation, it reflects 57% across c and 50% along c, a contrast of 7 points.", "Between 0.5 and 5 eV, a small sphere of it in water absorbs with its most prominent peak at 4.52 eV, where its cross-section for each volume is 54 μm² per μm³ and ε is 0.04 + 7.2i. The sphere's plasmon needs ε₁ near −3.5 and a small ε₂.", "From 1.37 eV to 2.16 eV, ε₁ is negative for one polarisation and positive for another, and that is the widest of several such stretches. But to count as hyperbolic it has to be larger in size than ε₂ in both, and no such range is 0.05 eV wide. Within that stretch it comes nearest at 1.88 eV, where ε is −4.3 + 22i across c and 6.6 + 20i along c."]}, "run_times": {"this_property": ["r²SCAN single point with independent-particle optics (12 atoms, 600 k-points, 170 bands, k·p interpolation between the k-points, spin-polarised): 75 s on 16 vCPUs (AMD EPYC)."]}}